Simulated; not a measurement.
{"formula": "Ca3SiO", "space_group": "Imma", "property": "point defect", "of": {"defect": "Ca vacancy", "site": ["Ca", "8g", 0.25, 0.5184, 0.25]}, "method": {"name": "HSE06 supercell at one k-point, with the atoms held where r²SCAN left them after a search in PBEsol, and corrected for its size", "program": "VASP 6.6.1, with our DFT code for the band gap and the permittivities, and pydefect 0.10.1 for the correction", "known_error": "This sort of defect wasn't checked systematically, but donors' levels deeper than 0.1 eV were 0.3 eV from measured ones on average, and anion vacancies' 0.5 eV."}, "notes": ["At a charge of 0 or above, the vacancy's holes can bond the anions around it in many ways. So further starting structures brought those anions together, or moved one towards the empty site. The most promising new structures, if any, were also relaxed in r²SCAN, and count where it finds them clearly lower. A still lower one isn't ruled out.", "A shallow level's depth isn't the hybrid's own, since the model takes its mass and permittivity from the study in r²SCAN.", "The remaining notes are on the crystal's structure and ground state.", "A measured crystal that otherwise matches it is reported with a distortion to a lower symmetry, which the calculated one lacks."], "caution": "Some of these results are doubtful; see the notes after them.", "structure": {"cell": {"a": 6.636, "b": 9.387, "c": 6.659}, "sites": [["Ca", "4e", 0, 0.25, 0.0361], ["Ca", "8g", 0.25, 0.5184, 0.25], ["Si", "4e", 0, 0.25, 0.501], ["O", "4a", 0, 0, 0]], "relaxed_in": "r²SCAN", "starting_structure": "a calculated one from the Materials Project"}, "values": {"host_band_gap_eV": 0.59, "stable_charges": [0, -1, -2], "transition_levels": [{"charges": "0/-1", "above_valence_band_eV": 0.0, "below_conduction_band_eV": 0.59, "kind": "shallow acceptor"}, {"charges": "-1/-2", "above_valence_band_eV": 0.01, "below_conduction_band_eV": 0.58, "kind": "shallow acceptor"}]}, "ground_state": {"method": "r²SCAN", "program": "our DFT code", "energy_above_hull_meV_per_atom": 0, "magnetic_order": "none"}, "notes_on_the_results": {"notes": ["Charges from +2 to −2 were calculated, in a supercell of 60 atoms whose images lie 11.5 Å apart. There, at one mean-value k-point, away from Γ, VASP relaxed 13 defect structures with PBEsol, and then, with r²SCAN, the best at each charge that the defect held. A relaxation stops, often at its first step in the second functional, once it is predicted to gain under 4 meV more in the first or 8 meV in the second, and that gain is counted. One that runs out of steps may have up to 50 meV left. The size correction (after Kumagai and Oba) uses a static permittivity of 28 to 32 by axis, from our DFT code's perturbation theory with r²SCAN. That functional gives this crystal a direct gap of only 0.30 eV, so the permittivity is a rough one, from a coarse k-mesh that avoids the points of high symmetry. Of two sites it is on the one that is lowest at a charge of −2, by 0.08 eV in PBEsol. Its other charges were started only there, and on another site its levels may differ.", "VASP then ran HSE06 on two of the defect's structures and on the perfect cell, with the atoms held. Those are the states that were stable in r²SCAN or might become so, and the hybrid hasn't tested any other charge. The valence-band top is the perfect cell's highest level, moved by r²SCAN's step from its k-point to the true top, and the gap of 0.6 eV is HSE06's by our DFT code.", "As the Fermi level rises through the gap, the defect's charge goes from 0 to −1, then −2. (0/−1) is shallow: no deeper state of its hole was found, and a hydrogen-like model with a calculated band mass of 0.18 free-electron masses binds it by under 0.01 eV. (−1/−2) is shallow: no deeper state of its hole was found, and a hydrogen-like model with a calculated band mass of 0.18 free-electron masses binds it by roughly 0.011 eV. No positive state was found to be stable in the gap.", "Counting from the valence-band top, the study from r²SCAN's energies, in the same gap, has (0/−1) shallow, under 0.01 eV from the valence-band top by a hydrogen-like model; (−1/−2) shallow, about 0.011 eV from the valence-band top by a hydrogen-like model.", "At a charge of −2, its 2 nearest O (at first 2.36 Å away) move about 0.05 Å outwards.", "In HSE06 some of the charge is in a band at a charge of −1, so that state is left out.", "These further numbers aren't settled. A state at a charge of −1 isn't counted, since some of the charge is in a band. If it is counted, then by HSE06's own states, at −1 and −2, (−1/−2) lies 0.05 eV inside the valence band. The energy of so spread a hole depends on the cell. At its one k-point, the perfect crystal's highest filled level lies 0.40 eV below the valence-band top, and the hole gains up to 0.11 eV by exchange with itself.", "The remaining notes are on the crystal's structure and ground state.", "In r²SCAN, a gap as narrow as this crystal's is often half the real one, or less."]}, "run_times": {"this_property": ["Our DFT code, r²SCAN single point (10 atoms, 48 k-points): 4 s on 4 vCPUs (AMD EPYC).", "Our DFT code, HSE06 single point (10 atoms, 4×4×4 k-mesh): 19 s on 16 vCPUs (AMD EPYC).", "Our DFT code, r²SCAN single point with band energies (10 atoms, 108 k-points, bands at 4 k-points): 10 s on 4 vCPUs (AMD EPYC).", "Our DFT code, r²SCAN DFPT permittivity and Born charges with their ground state (10 atoms, 48 k-points): 64 s on 16 vCPUs (AMD EPYC).", "Our DFT code, r²SCAN DFPT Γ-point phonons with their ground state (10 atoms, 48 k-points): 5.3 min on 16 vCPUs (AMD EPYC).", "pydefect, finite-size charge corrections, 12 runs: 2 to 3 s each on 4 vCPUs (AMD EPYC), summing to 27 s.", "Its runs, timed or not, include those on the perfect crystal, and the semilocal search for the defect's structures."]}}